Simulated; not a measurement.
{"formula": "SrSc2O4", "space_group": "Pnma", "property": "point defect", "of": {"defect": "Sc vacancy", "site": ["Sc", "4c", 0.0697, 0.25, 0.39]}, "method": {"name": "r²SCAN supercell at one k-point, searched from several starting structures in PBEsol, corrected for its size, and set against HSE06's band edges", "program": "VASP 6.6.1, with our DFT code for the band edges and the permittivity, and pydefect 0.10.1 for the correction", "known_error": "This sort of defect wasn't checked systematically, but donors' levels deeper than 0.1 eV were 0.4 eV from measured ones on average, and anion vacancies' 0.6 eV, and localised holes were up to 0.8 eV too deep; formation energies were 0.5 eV off for Schottky and Frenkel pairs, nearly all in halides, and a like calculation of neutral oxygen vacancies was 0.8 eV off."}, "notes": ["At a charge of −1 or above, the vacancy's holes can bond the anions around it in many ways. So further starting structures brought those anions together, or moved one towards the empty site. The most promising new structures, if any, were also relaxed in r²SCAN, and count where it finds them clearly lower. A still lower one isn't ruled out.", "The remaining notes are on the crystal's structure and ground state.", "The gap in r²SCAN is typically 20 to 30% too narrow, by our tests."], "caution": "Some of these results are doubtful; see the notes after them.", "structure": {"cell": {"a": 9.696, "b": 3.186, "c": 11.295}, "sites": [["Sr", "4c", 0.2447, 0.25, 0.1537], ["Sc", "4c", 0.0697, 0.25, 0.39], ["Sc", "4c", 0.0787, 0.25, 0.8939], ["O", "4c", 0.0745, 0.25, 0.5737], ["O", "4c", 0.2925, 0.25, 0.8403], ["O", "4c", 0.3835, 0.25, 0.5205], ["O", "4c", 0.4782, 0.25, 0.2834]], "relaxed_in": "r²SCAN", "starting_structure": "a calculated one from the Alexandria database"}, "values": {"host_band_gap_eV": 5.15, "stable_charges": [1, -2, -3], "further_charges_may_be_stable": true, "transition_levels": [{"charges": "+1/-2", "above_valence_band_eV": null, "below_conduction_band_eV": null}, {"charges": "-2/-3", "above_valence_band_eV": 1.97, "below_conduction_band_eV": 3.18, "kind": "hole localised at the defect"}], "formation_energy_with_fermi_level_at_valence_band_top_eV": {"+1": 4.17, "0": 5.29, "-1": 6.23, "-2": 6.99, "-3": 8.96}, "formation_energy_with_fermi_level_in_mid_gap_eV": 1.23, "growth_for_these_energies": {"favours_the_defect": "most", "chemical_potentials_from_elements_at_0_K_eV": {"Sc": -8.14}, "in_equilibrium_with": ["O₂ gas at 1000 K and 1 bar", "solid SrO from the Materials Project"]}, "opposite_growth": {"chemical_potentials_from_elements_at_0_K_eV": {"Sc": -0.28}, "in_equilibrium_with": ["elemental Sr", "solid Sc₂O₃ from the Materials Project"], "adds_to_formation_energy_eV": 7.86}, "unpaired_electrons": {"+1": 0, "-2": 1, "-3": 0}, "capture_of_a_carrier": {"charge_before": -2, "captures": "electron", "zero_phonon_line_eV": 3.18, "relaxation_energy_eV": 1.03, "mean_phonon_energy_meV": 57, "huang_rhys_factor": 18.1, "classical_barrier_to_nonradiative_capture_eV": 1.12, "emission_peak_if_radiative_eV": 2.15, "emission_width_at_300_K_eV": 0.64}}, "ground_state": {"method": "r²SCAN", "program": "our DFT code", "energy_above_hull_meV_per_atom": 0, "magnetic_order": "none"}, "notes_on_the_results": {"notes": ["Charges from +1 to −3 were calculated, in a supercell of 84 atoms whose images lie 9.6 Å apart. There, at one mean-value k-point, away from Γ, VASP relaxed 43 defect structures with PBEsol, and then, with r²SCAN, the best at each charge that the defect held. A relaxation stops, often at its first step in the second functional, once it is predicted to gain under 4 meV more in the first or 8 meV in the second, and that gain is counted. One that runs out of steps may have up to 50 meV left. The size correction (after Kumagai and Oba) uses a static permittivity of 16 to 21 by axis. Of two sites it is on the one that is lowest at a charge of −3, by 0.89 eV in PBEsol. Its other charges were started only there, and on another site its levels may differ.", "Aligned by the mean electrostatic potential, HSE06's valence-band top lies 0.71 eV below r²SCAN's, and its conduction-band bottom 0.43 eV above r²SCAN's, whose gap is 4.01 eV with the supercell's settings. Unless it is said below, a deep level stays put while those edges move, so its depth changes by that edge's shift.", "The level (+1/−2) isn't settled, since if the localised hole comes out too deep, it comes out too near the valence band. The crossing (+1/−3) doesn't depend on that, and lies 1.20 eV above the valence-band top. At the level (−2/−3) the hole is localised on a single O (one with 2 Sc and 2 Sr neighbours). Its energy is taken from the orbital that it empties, in the distorted cell with that orbital filled, since r²SCAN would spread it out, and moves with the valence-band top from r²SCAN to HSE06.", "At a charge of −3, its 6 nearest O (at first 2.08 to 2.16 Å away) move about 0.25 Å outwards. At a charge of +1, one O atom nearby moves 1.9 Å, into the empty site, and then has 2 O at 1.49 Å. At a charge of −2 the defect has the localised hole. 76% of its orbital is on one O. The O's 2 bonds to Sc, of 2.04 Å, lengthen by 0.14 Å, and its 2 bonds to Sr, of 2.47 Å, lengthen by 0.05 Å.", "At a charge of −1 it or the atoms near it can rearrange, but the best such structure that was found misses being stable by 0.18 eV where it comes nearest: its 6 nearest O (at first 2.08 to 2.16 Å away) move by up to 0.4 Å outwards and 0.5 Å inwards, and two O have formed a bond of 1.52 Å.", "At a charge of −2 the defect can capture an electron from the conduction-band bottom, which frees 3.18 eV. The atoms then move, by 1.8 amu^½ Å in mass-weighted distance, and give 1.03 eV to phonons, so the emission peaks at 2.15 eV. Of that relaxation, 0.32 eV is the correction for the cell's size, mostly for the ions' polarisation beyond it. The motion and its forces are only those within the cell. By the forces that set off that motion, the phonons' mean energy is 57 meV, and so the Huang–Rhys factor is 18. That makes the band 0.57 eV wide at half its height in the cold, and 0.64 eV at 300 K. The two states' parabolas cross 1.1 eV up, which is the classical barrier to capture without light. Any error in HSE06's gap passes into these energies. Stiff modes rule the phonons' mean energy, so the Huang–Rhys factor is a lower bound. In our tests in GaN, this method's emission peaks were 0.15 to 0.9 eV too low.", "With the Fermi level at the conduction-band bottom, Sr on Sc's site and a distant vacancy of Sr together cost 0.6 eV less, so there this vacancy may turn into such a pair. By this method a hole also traps itself in the perfect crystal, by 0.41 eV, so no more than the rest of its depth binds it to the defect.", "These numbers aren't settled, and are only for information. Counted from the valence-band top, the runs put the level (+1/−2) at 0.94 eV.", "O₂ is taken as no richer than at 1000 K and 1 bar, and all else is at 0 K. With the Fermi level less than 2.17 eV below the conduction-band bottom its energy is below zero, so it would form until it had pushed the Fermi level back.", "Only the nearest neighbours are listed, so longer bonds may be left out. HSE06 often makes so wide a gap too narrow, by a few tenths of an eV or, in the widest, by over 2 eV, so levels may lie further from one edge or both than is given, and one just inside the true gap may be missed. The edges' error also passes into the formation energies of charged states, and of those with a shallow or localised carrier.", "The remaining notes are on the crystal's structure and ground state.", "Only estimates put some other structures of this formula higher, so one may still be lower. They rest partly on a stored DFT result in ABINIT's r²SCAN, shifted by a fit to the scale of our DFT code's r²SCAN, and partly on a structure that a learned potential relaxed, and DFT didn't."]}, "run_times": {"this_property": ["Our DFT code, r²SCAN single point (28 atoms, 24 k-points): 12 s on 4 vCPUs (AMD EPYC).", "Our DFT code, HSE06 single point with band energies (28 atoms, 24 k-points, bands at 1 k-point): 1.9 min on 16 vCPUs (AMD EPYC).", "Our DFT code, r²SCAN single point with band energies (28 atoms, 81 k-points, bands at 4 k-points): 7 s on 16 vCPUs (AMD EPYC).", "Our DFT code, r²SCAN DFPT Γ-point phonons, permittivity and Born charges with their ground state (28 atoms, 24 k-points, further k-points of its own for the field's response): 60 s on 16 vCPUs (AMD EPYC).", "pydefect, finite-size charge corrections, 51 runs: 2 to 7 s each on 4 vCPUs, summing to 2.4 min.", "Its runs, timed or not, include those on the perfect crystal, and any on an element, but not those behind its hull of competing phases."]}}